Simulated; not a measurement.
{"formula": "YNi4Ga6", "space_group": "P-6m2", "property": "relaxed structure and formation energy", "method": {"name": "r²SCAN", "program": "dft", "known_error": "On alloys and other crystals with few anions or none in our tests, it missed measured formation enthalpies by 0.05 eV per atom and volumes by 1.5% on average. Its competing phases and elements may have used any of our builds. Put on one zero, their energies agreed within 0.13 meV per atom in nine of ten, but about one magnetic run in fifty ended in another state."}, "notes": ["A learned potential took the relaxation's first steps, and DFT finished it. No distortion of lower symmetry was looked for, except any that an order of spins or orbitals brings, so the crystal may be unstable against one.", "The hull is built from a list of measured and predicted phases of these elements, in the same method. Most of those were relaxed by a learned potential and then loosely by DFT, which in a few left the potential's cell as it was.", "In our tests the cohesive energies of 22 transition metals missed by 0.4 eV per atom on average, and a compound carries its elements' errors in proportion.", "The states at the Fermi level are averaged over about 0.1 eV.", "A label such as Ni1 counts that element's sites, in the structure's order.", "The formation energy is relative to hcp Y (ferromagnetic in r²SCAN, unlike the real metal; the moments lower that metal by about 40 meV per Y atom), ferromagnetic fcc Ni and α-Ga.", "Our list of phases has no other structure of this formula, so none was compared."], "structure": {"cell": {"a": 6.867, "c": 3.897}, "sites": [["Y", "1a", 0, 0, 0], ["Ni", "1c", "1/3", "2/3", 0], ["Ni", "3k", 0.7904, 0.2096, 0.5], ["Ga", "3j", 0.5344, 0.4656, 0], ["Ga", "3k", 0.1975, 0.8025, 0.5]], "relaxed_in": "r²SCAN", "before_relaxation": {"source": "a calculated one from the Alexandria database", "space_group": "P-6m2", "cell": {"a": 6.956, "c": 3.939}, "sites": [["Y", "1a", 0, 0, 0], ["Ni", "1c", "1/3", "2/3", 0], ["Ni", "3k", 0.791, 0.209, 0.5], ["Ga", "3j", 0.5344, 0.4656, 0], ["Ga", "3k", 0.1965, 0.8035, 0.5]]}}, "values": {"formation_energy_eV_per_atom": -0.466, "energy_above_hull_meV_per_atom": 59, "cohesive_energy_eV_per_atom": 4.08, "band_gap_eV": 0.0, "states_at_fermi_level_per_eV_per_atom": 0.45, "unenhanced_sommerfeld_coefficient_mJ_per_K2_per_mol_of_atoms": 1.07, "density_g_per_cm3": 7.74, "volume_Å3_per_atom": 14.47, "magnetic_order": "none", "dimensions_of_bonding": 3, "is_polar": false, "nearest_neighbours_Å": {"Ni–Ga": 2.39, "Y–Ga": 3.05}, "neighbours": {"Y": "12 Ga (6 at 3.05 and 6 at 3.46 Å) and 6 Ni at 3.16 Å", "Ni1": "9 Ga (3 at 2.39 and 6 at 2.53 Å) [tricapped trigonal prism]", "Ni2": "6 Ga (2 at 2.42 and 4 at 2.47 Å), 2 Ni at 2.55 Å and 2 Y at 3.16 Å", "Ga1": "5 Ni (1 at 2.39 and 4 at 2.47 Å), 6 Ga (2 at 2.73 and 4 at 2.87 Å) and 2 Y at 3.46 Å", "Ga2": "4 Ni (2 at 2.42 and 2 at 2.53 Å), 6 Ga (2 at 2.80 and 4 at 2.87 Å) and 2 Y at 3.05 Å"}, "shortest_distances_of_other_pairs_Å": {"Y–Y": 3.9}, "lowest_mixture_of_other_formulas": [{"formula": "Ni2Ga3", "space_group": "P-3m1", "share_of_atoms": 0.455, "formation_energy_eV_per_atom": -0.426, "structure_is_from": "the Materials Project"}, {"formula": "Y2Ni3Ga5", "space_group": "Ibam", "share_of_atoms": 0.455, "formation_energy_eV_per_atom": -0.649, "structure_is_from": "Alexandria"}, {"formula": "NiGa", "space_group": "P6/mmm", "share_of_atoms": 0.091, "formation_energy_eV_per_atom": -0.402, "structure_is_by_analogy": true}], "energy_above_that_mixture_meV_per_atom": 59}, "notes_on_the_results": {"notes": ["The NiGa in the mixture lies 41 meV per atom below a measured form, which is in space group Pm-3m (COD 1523760).", "The relaxed crystal is itself among the listed phases, one from Alexandria.", "No lower state came from starting with parallel or opposed spins."]}, "run_times": {"relaxation_and_ground_state": ["The learned potential PET-OMat, first guess at the structure, which DFT may not use (11 atoms): 7 s on 4 vCPUs (Intel Xeon).", "r²SCAN single point, 14 runs: from 7 s (11 atoms, 250 k-points, light settings) to 4.7 min (22 atoms, 162 k-points, spin-polarised, light settings) on 4 vCPUs, summing to 13 min.", "r²SCAN relaxation, 2 runs (11 atoms): 17 s (270 k-points, 6 steps) and 56 s (637 k-points, 4 steps) on 4 vCPUs (AMD EPYC).", "r²SCAN single point with band energies (11 atoms, 360 k-points, bands at 144 k-points): 28 s on 4 vCPUs (AMD EPYC 9R45).", "Together these used 58 vCPU-minutes."]}}